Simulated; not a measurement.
{"formula": "InSbO4", "space_group": "P2_1/c", "property": "electronic permittivity and Born charges", "method": {"name": "HSE06 perturbation theory, with the ions held, on the structure from r²SCAN", "program": "dft", "known_error": "In our tests of HSE06 on 19 crystals without moments, the electronic permittivity was typically 2% from the measured one, and at worst 35% too low."}, "notes": ["The indices and the reflectance, at normal incidence, hold well below the gap and above the vibrations, and the polarisability is by Clausius and Mossotti's relation. A single permittivity is a mean over directions, and the single index and the reflectance follow from the mean electronic permittivity. The principal indices are listed lowest first, and the birefringence is their spread.", "Tensors have x along a and y in the plane of a and b, and a Born tensor is that of the atom at its site's listed position, with a row for each direction of the field. An element's sites are numbered in the structure's order.", "The structure's stability wasn't tested in HSE06.", "The values leave out spin–orbit coupling.", "The remaining notes are on the crystal's structure and ground state.", "The gap of an oxide of Zn, Cd, In or tetravalent Sn in r²SCAN is often half the real one."], "values": {"electronic_permittivity": 3.93, "refractive_index": 1.98, "principal_refractive_indices": [1.952, 1.96, 2.037], "birefringence": 0.086, "reflectance_below_the_gap": 0.109, "electronic_polarisability_Å3_per_formula_unit": 8.65, "electronic_permittivity_tensor": [[3.9, 0, 0.15], [0, 3.84, 0], [0.15, 0, 4.06]], "born_charges_e": [{"site": "In", "mean": 3.54, "tensor": [[3.7, 0.49, 0.43], [0.34, 3.39, -0.33], [0.32, -0.13, 3.55]]}, {"site": "Sb", "mean": 4.97, "tensor": [[4.59, 0.23, -0.2], [0.55, 4.96, -0.04], [-0.08, -0.36, 5.35]]}, {"site": "O1", "mean": -2.06, "tensor": [[-2.17, 0.56, -0.2], [0.53, -1.96, -0.21], [-0.19, -0.23, -2.05]]}, {"site": "O2", "mean": -2.2, "tensor": [[-1.97, -0.59, 0.09], [-0.61, -2.22, 0.69], [0.07, 0.65, -2.4]]}]}, "structure": {"cell": {"a": 5.754, "b": 4.802, "c": 5.691, "beta": 111.22}, "sites": [["In", "2a", 0, 0, 0], ["Sb", "2d", 0.5, 0, 0.5], ["O", "4e", 0.1712, 0.1714, 0.3686], ["O", "4e", 0.3631, 0.7141, 0.6737]], "relaxed_in": "r²SCAN", "starting_structure": "a calculated one from the Alexandria database"}, "ground_state": {"method": "r²SCAN", "program": "dft", "energy_above_hull_meV_per_atom": 0, "magnetic_order": "none"}, "run_times": {"this_property": ["HSE06 single point (12 atoms, 36 k-points): 10 s on 16 vCPUs (AMD EPYC).", "HSE06 DFPT permittivity and Born charges with their ground state (12 atoms, 36 k-points, 96-point k-mesh for the field's response in a reduced basis, 8×8×8 k-mesh for the sum of the electric susceptibility, 18-point k-mesh for the exact exchange in that response): 16 min on 16 vCPUs (AMD EPYC).", "Together these used 4.4 vCPU-hours."]}}